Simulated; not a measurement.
{"formula": "Cs2IrI2Br4", "space_group": "I4/mmm", "property": "relaxed structure and formation energy", "method": {"name": "r²SCAN+rVV10", "program": "Our DFT code, and our DFT code for spin–orbit coupling, in r²SCAN's locally collinear form"}, "notes": ["A learned potential took the relaxation's first steps, and DFT finished it. No distortion of lower symmetry was looked for, except any that an order of spins or orbitals brings, so the crystal may be unstable against one.", "The values with spin–orbit coupling rest on a further run, with no atom moved and the spins started along c. All the others leave it out. In our tests on six compounds, our DFT code and VASP differed by 0.01 eV per atom on average in the coupling's effect on the formation energy.", "The hull is built from a list of measured and predicted phases of these elements, in the same method. Most of those were relaxed by a learned potential and then loosely by DFT, which in a few left the potential's cell as it was.", "In our tests the cohesive energies of 22 transition metals missed by 0.4 eV per atom on average, and a compound carries its elements' errors in proportion.", "The states at the Fermi level are averaged over about 0.1 eV.", "The formation energy is relative to bcc Cs, fcc Ir, solid I₂ and solid Br₂.", "Our list of phases has no other structure of this formula, so none was compared.", "Its two gaps alone don't show whether spin–orbit coupling has inverted the bands.", "Without a U, r²SCAN+rVV10 can turn an insulating oxide or halide with moments into a metal.", "The magnetic orders were compared without spin–orbit coupling, which is strong on Ir, and can change which is lowest.", "r²SCAN+rVV10 can give a metal moments that are too large, or that the real one lacks, and can choose the wrong order."], "caution": "Some of these results are doubtful; see the notes after them.", "structure": {"cell": {"a": 7.958, "c": 9.858}, "sites": [["Cs", "4d", 0, 0.5, 0.25], ["Ir", "2a", 0, 0, 0], ["I", "4e", 0, 0, 0.2697], ["Br", "8h", 0.2224, 0.2224, 0]], "relaxed_in": "r²SCAN+rVV10", "before_relaxation": {"source": "a calculated one from the Alexandria database", "space_group": "I4/mmm", "cell": {"a": 8.147, "c": 10.553}, "sites": [["Cs", "4d", 0, 0.5, 0.25], ["Ir", "2a", 0, 0, 0], ["I", "4e", 0, 0, 0.2542], ["Br", "8h", 0.2187, 0.2187, 0]]}}, "values": {"formation_energy_eV_per_atom": -1.068, "energy_above_hull_meV_per_atom": 21, "cohesive_energy_eV_per_atom": 3.07, "band_gap_eV": 0.0, "states_at_fermi_level_per_eV_per_atom": 0.57, "unenhanced_sommerfeld_coefficient_mJ_per_K2_per_mol_of_atoms": 1.35, "density_g_per_cm3": 5.49, "volume_Å3_per_atom": 34.68, "magnetic_order": "ferromagnetic", "kind_of_order_is_decided_in_this_method": true, "net_moment_μB_per_formula_unit": 1.0, "formation_energy_with_spin_orbit_eV_per_atom": -1.086, "band_gap_with_spin_orbit_eV": 0.07, "dimensions_of_bonding": 3, "is_polar": false, "nearest_neighbours_Å": {"Ir–Br": 2.5, "Ir–I": 2.66, "Cs–Br": 3.75}, "neighbours": {"Cs": "8 Br at 3.75 Å and 4 I at 3.98 Å [CsBr₈I₄ cuboctahedron]", "Ir": "4 Br at 2.50 Å and 2 I at 2.66 Å [IrBr₄I₂ octahedron]", "I": "1 Ir at 2.66 Å and 4 Cs at 3.98 Å", "Br": "1 Ir at 2.50 Å and 4 Cs at 3.75 Å"}, "lowest_mixture_of_other_formulas": [{"formula": "Cs2IrBr6", "space_group": "Fm-3m", "share_of_atoms": 0.5, "formation_energy_eV_per_atom": -1.167, "structure_is_by_analogy": true}, {"formula": "IrI3", "space_group": "C2/m", "share_of_atoms": 0.222, "formation_energy_eV_per_atom": -0.197, "structure_is_from": "the Materials Project"}, {"formula": "CsBr", "space_group": "Pm-3m", "share_of_atoms": 0.167, "formation_energy_eV_per_atom": -2.06, "structure_is_from": "the Materials Project"}, {"formula": "CsI2Br", "space_group": "Pnma", "share_of_atoms": 0.111, "formation_energy_eV_per_atom": -1.06, "structure_is_from": "the Materials Project"}], "energy_above_that_mixture_meV_per_atom": 21}, "repeats": [{"of": "relaxation and ground state", "report": ["VASP relaxed Cs₂IrI₂Br₄ again in r²SCAN+rVV10, from our DFT code's structure but with its own starting spins, with VASP's own PAW files and energies of the elements. Our DFT code's values are in brackets.", "It has space group I4/mmm, with a = 7.967 Å (7.958 Å), c = 9.896 Å (9.858 Å), and no atom shifted by more than 0.013 Å within the cell.", "Formation energy: −1.069 eV per atom (−1.068).", "Volume: 34.89 Å³ per atom (34.68).", "Gap: 0.00 eV (0.00).", "Net moment: 1.00 μB per formula unit (1.00).", "Largest site moment: 0.46 μB (0.46).", "Magnetism: ferromagnetic, with a net moment of 1.00 μB per formula unit (μ₀M = 0.037 T). The moments within atomic spheres, whose radii are about 0.4 of each atom's shortest bond and so grow with it, are Ir 0.46, I 0.09 μB.", "This is the lowest state found from seven collinear starts. On the structure relaxed from parallel spins, rougher runs with fewer k-points give the states these energies in meV per Ir, by the share of Ir–Ir pairs that are opposed: parallel, 0; 1/4 at 7.50 Å, +15.3; half at 7.50 Å, +28; no moments, +34; all at 7.50 Å (0.3 μB on Ir), +57. With each relaxed and with the full k-points, the best other state of short period (half at 7.50 Å) lies 26 meV per Ir higher. An order that turns over less often, as with two layers up and two down, or unevenly, as with one spin in four, lies closer to parallel spins, at +10.3 meV per Ir with the full k-points, but isn't counted as the best other state.", "The Ir ions lie on a symmetry axis with their d level partly filled. Uniform strains that split it led to no clearly lower state, but no run started from a Jahn–Teller distortion that alternates from ion to ion. So r²SCAN+rVV10 could have missed a gap that needs such a distortion, or an order of the orbitals or charges."], "run_times": {"this_calculation": ["The learned potential PET-OMat, finite-difference Hessian to precondition DFT's relaxation, 4 runs: from 5 s to 9 s (both of those: 9 atoms) on 4 vCPUs (AMD EPYC), summing to 28 s."]}}], "notes_on_the_results": {"notes": ["The Ir ions lie on a symmetry axis and, by a rough count from the net moment, may have their d level partly filled. Uniform strains that split it led to no clearly lower state, but no run started from a Jahn–Teller distortion that alternates from ion to ion. So r²SCAN+rVV10 could have missed a gap that needs such a distortion, or an order of the orbitals or charges.", "Spin–orbit coupling takes its largest spin moment from 0.46 to 0.25 μB.", "The run with the coupling has a gap of 0.07 eV, and the ground state has none without it, where one under 0.05 eV counts as none.", "With spin–orbit coupling, Ir's spin density can point many ways within each atom, and r²SCAN has no unique form for that. The run with it takes the locally collinear form, which follows the spin's direction at each point. The gap and Ir's spin can depend strongly on that choice, and on the code. The projected form, which is our DFT code's default and takes only the spin along one axis, tends to give narrower gaps, and the multicollinear form wider ones. None is known to be the most accurate. We haven't tested this form's energies or densities of states against another code."], "on_the_method": {"known_error": "On compounds with a large volume per atom in our tests, it missed measured formation enthalpies by 0.06 eV per atom and volumes by 1.7% on average. Its competing phases and elements may have used any of our builds. Put on one zero, their energies agreed within 0.13 meV per atom in nine of ten, but about one magnetic run in fifty ended in another state."}}, "run_times": {"relaxation_and_ground_state": ["The learned potential PET-MAD, first guess at the structure, which DFT may not use (9 atoms): 11 s on 4 vCPUs (AMD EPYC).", "Our DFT code, r²SCAN+rVV10 single point, 8 runs (9 atoms): from 8 s (3×3×3 k-mesh, spin-polarised) to 32 s (75 k-points, spin-polarised, light settings) on 4 vCPUs (Intel Xeon), summing to 2.3 min.", "Our DFT code, r²SCAN+rVV10 single point, 9 runs (spin-polarised): from 7 s (9 atoms, 256 k-points, light settings) to 3.5 min (36 atoms, 128 k-points) on 16 vCPUs, summing to 6.1 min.", "Our DFT code, r²SCAN+rVV10 relaxation, 2 runs (9 atoms, 5×5×5 k-mesh, spin-polarised): 18 s (8 steps) and 24 s (7 steps) on 16 vCPUs (Intel Xeon).", "Our DFT code, r²SCAN+rVV10 single point with band energies, 3 runs (9 atoms, 8×8×8 k-mesh, spin-polarised): from 13 s (bands at 15 k-points) to 21 s (bands at 14 k-points) on 16 vCPUs, summing to 49 s.", "Our DFT code, r²SCAN+rVV10 single point (9 atoms, 75 k-points, with the density of states on a finer mesh, spin-polarised): 33 s on 16 vCPUs (Intel Xeon).", "Our DFT code, r²SCAN+rVV10+SOC single point (9 atoms, 75 k-points, with the density of states on a finer mesh): 45 s on 16 vCPUs (Intel Xeon).", "Our DFT code, r²SCAN+rVV10+SOC single point with band energies (9 atoms, 75 k-points, bands at 14 k-points, with a search for the band edges over many further k-points): 25 s on 16 vCPUs (Intel Xeon).", "Together these used 2.6 vCPU-hours."]}}